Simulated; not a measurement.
{"step": "H2* → 2 H*", "covered_by": "(Cp)*, 4 in the cell, or 2.4 a nm²", "abbreviations": {"Cp": "cyclopentadienyl, C5H5"}, "face": "Ru(10-15)", "about": "Part of a network of reactions for the thermal atomic layer deposition of Ru on itself. The slab was cut from the crystal at rev-vdW-DF2's lattice (a = 2.711, c = 4.276 Å), and is 7.2 Å thick, with its lowest 50% of atoms held. It has narrow (0001) terraces, between steps of both close-packed sorts. In rev-vdW-DF2's tests of this slab with Cl, CO and an adatom, a finer k-mesh than the energies' moved an energy of adsorption by up to 0.01 eV (0.6%), a wider cell (where the site was the same) by 0.01 eV (0.6%), and more held layers by 0.13 eV (7.0%), where the percentages are of those energies' mean size.", "method": "Plane-wave PAW DFT in our DFT code. rev-vdW-DF2 made the structures and vibrations, from starts that learned potentials proposed, and r²SCAN+rVV10, optB88-vdW and RPBE are single points on those structures. optB88-vdW is close kin to rev-vdW-DF2, so their agreement shows little. RPBE has no dispersion, so it binds large fragments too weakly, to the slab and to each other. A star marks what is adsorbed. Energies are electronic, with no zero-point energy unless they say so. PET-MAD ran with D3 dispersion. The slab is Ru100, with its lowest 50 atoms held, in a cell of 1.69 nm² by 22.5 Å, with a dipole correction. Its k-mesh is 2×2 shifted for structures and 2×2 shifted for energies, which are extrapolated from a Gaussian smearing of 0.2 eV. Each energy had a search for lower electronic states. rev-vdW-DF2's also tested for a magnet, and the other methods have spin only where it found one. In a bond or a structure the slab's atoms are marked (s) and the layer's (l), and z is from the slab's highest atom under the layer alone. Atoms count as bonded within 1.22 times the sum of their covalent radii plus 0.1 Å, and hollows of different stacking aren't told apart. Wavenumbers are with the slab held still, so by the reduced mass the stretch of a bond to one of its atoms is too low, by up to about half where that atom is much the lighter. The layer is held still too, so the stretch of a heavy atom's bond to one of its light atoms can be several times too low. The layer's copies are spectators, and whatever the equation names is added to them. Every structure has that same count, which stay whole on the slab but are arranged anew, and its energy is taken against the layer alone, as its own search arranged it, which needn't be the lowest way. What is added can squeeze the spectators into the rest of a small cell, which can cost more than on a wide face at this coverage. Only a metal atom that is added, bare or in a complex, may bond to spectators, and not if one of its ligands is their like. Any other bond to one counts as another species, and so as another step. Whether such a layer would form, or last at a process's temperature, isn't tested here. Each reactant and product is at its lowest found, in a cell of its own with the whole layer. But H2* was sought by landing the free molecule, so a lower form may lie behind a barrier. A path may pass through such a form, and the values still count from the given one.", "the_layer_alone_in_rev-vdW-DF2": {"copies_by_their_bonds": {"C to 1 Ru (×5)": 3, "C to 1 Ru (×4); C to 2 Ru": 1}}, "search": "The learned potential PET-MAD began 18 scans and 40 guesses with the bonds half made, tried tops in 64 further arrangements of the spectators, and refined the lowest. DFT tried 3 of its lowest paths, and a lower one may exist. Moves between sites, of the spectators too, are taken to be faster than the step.", "known_errors": ["Against 15 barriers of small molecules on Ru, Rh, Ir and NiAl, derived from measurements (three are those of functionals that match molecular beams, one of them RPBE), the mean absolute error was 0.41 eV (46% of the mean size) in rev-vdW-DF2, 0.50 (55%) in r²SCAN+rVV10, 0.35 (39%) in optB88-vdW and 0.16 (18%) in RPBE. On average rev-vdW-DF2 put the 7 from the gas 0.56 eV (77%) too low, the 5 splittings on the surface 0.29 eV (31%) too low and the 3 recombinations 0.28 eV (22%) too high. In rev-vdW-DF2, 29 differences between them of over 0.2 eV (0.87 on average) were 58% off, and 86% had the right sign. So rev-vdW-DF2 missed our pass mark (0.2 eV and 25%, with differences under 50% off and 85% right in sign). RPBE met it. Trends between faces are barely tested. No measured case had a halogen, a precursor or a large ligand, or was on Mo or a silicide.", "That check is of clean faces. Among spectators only two values were checked, water's binding among O on Ru and CO's barrier to burning among O on Rh (with 0.44 of a layer, against the measured 0.5), and the mean absolute error was 0.18 eV (20% of the mean size) in rev-vdW-DF2, 0.33 (37%) in r²SCAN+rVV10, 0.18 (21%) in optB88-vdW and 0.27 (30%) in RPBE. These are too few for a pass.", "A lower arrangement may exist. A fragment that is no step's reactant has seldom had such a start.", "Of 161 random states and tops on covered faces, a search twice as long from another seed found one lower by over 0.1 eV for 29 (18%), by 1.12 eV at most, and only a higher one for 25. It found one for 1 of the 2 that had none.", "In 14 random cases with no spin in the narrower cells, VASP's r²SCAN+rVV10 gave the saddles' heights over their two ends within 0.008 eV of this program's on average (1.0% of their mean size), and 0.04 eV at worst."], "outcome": "The top is a saddle that was converged on DFT's forces, with a negative curvature along its mode. DFT relaxations from its two sides gave the structures before and after it. Those could stop at 0.05 eV/Å, so either may be a shelf and no true minimum.", "top_above_the_reactants_eV": {"covered": {"rev-vdW-DF2": 0.01, "r²SCAN+rVV10": -0.01, "optB88-vdW": 0.01, "RPBE": 0.01, "range": "0.02 eV, of values near zero (0.02 eV without RPBE)"}, "clean": {"rev-vdW-DF2": 0.11, "r²SCAN+rVV10": 0.07, "optB88-vdW": 0.12, "RPBE": 0.13}}, "top_above_the_free_molecule_eV": {"covered": {"rev-vdW-DF2": -0.53, "r²SCAN+rVV10": -0.71, "optB88-vdW": -0.47, "RPBE": -0.22, "range": "0.49 eV, 102% of their mean size (0.24 eV without RPBE)", "signs": "agree"}, "clean": {"rev-vdW-DF2": -0.5, "r²SCAN+rVV10": -0.69, "optB88-vdW": -0.42, "RPBE": -0.28}}, "top_above_the_products_eV": {"covered": {"rev-vdW-DF2": 0.66, "r²SCAN+rVV10": 0.7, "optB88-vdW": 0.63, "RPBE": 0.58, "range": "0.12 eV, 19% of their mean size (0.07 eV without RPBE)"}, "clean": {"rev-vdW-DF2": 0.78, "r²SCAN+rVV10": 0.82, "optB88-vdW": 0.79, "RPBE": 0.77}}, "reaction_energy_eV": {"covered": {"rev-vdW-DF2": -0.65, "r²SCAN+rVV10": -0.7, "optB88-vdW": -0.62, "RPBE": -0.57, "range": "0.13 eV, 20% of their mean size (0.08 eV without RPBE)", "signs": "agree"}, "clean": {"rev-vdW-DF2": -0.68, "r²SCAN+rVV10": -0.75, "optB88-vdW": -0.67, "RPBE": -0.64}}, "rise_of_the_top_from_the_clean_face_eV": {"rev-vdW-DF2": -0.03, "r²SCAN+rVV10": -0.01, "optB88-vdW": -0.04, "RPBE": 0.06, "range": "0.10 eV, of values near zero (0.03 eV without RPBE)", "signs": "differ, but only by RPBE's"}, "entrance": "PET-MAD pressed the molecule through the layer onto the slab and lifted it off in several ways, and DFT relaxed only the highest point of the lowest one or two, with the height of its centre held and springs that keep its bonds from stretching far, which can raise it. A point whose layer then moved by over 0.8 Å is passed over, so the easiest way in may be lower. It lay 4.5 Å from the slab, and at -0.04 eV against the free molecule in rev-vdW-DF2. So no clear barrier over the gas was seen, but the potential may hide one further in.", "rates": {"about": "By transition-state theory, at kT/h over the highest in free energy of the top and the two sides, with no tunnelling, diffusion or count of equivalent paths. Where two fragments meet, a constant is per site, and is to be multiplied by both coverages. The adsorbate's atoms vibrate harmonically on a rigid slab, with imaginary modes and those under 50 cm⁻¹ raised to that, which understates the entropy of what is loosely bound. They leave out the layer's own vibrations and the entropy of its arrangements.", "°C": [200, 300, 400], "forward": "In every method its free energy only falls, so it's at the theory's ceiling of kT/h, about 1e13 per s.", "backward": {"rev-vdW-DF2_zero_point_change_to_the_top_eV": -0.04, "rev-vdW-DF2_prefactor_over_the_top_at_300_°C_per_s": "2.2e+13", "log10_rate_constant_per_s": {"rev-vdW-DF2": [6.3, 7.7, 8.7], "r²SCAN+rVV10": [5.8, 7.2, 8.3], "optB88-vdW": [6.6, 7.9, 8.8], "RPBE": [7.2, 8.4, 9.3], "range": [1.4, 1.2, 1.0], "range_without_RPBE": [0.8, 0.7, 0.5]}}, "from_the_gas": {"about": "Of an ideal gas that is trapped at every collision, and then either leaves or takes this step, on 15 sites a nm². It assumes a free way to where the path begins, which may be a ready hole in the layer, so the real chance may be orders of magnitude lower.", "collisions_per_site_and_s_at_10_Pa": [57000.0, 52000.0, 48000.0], "log10_chance_per_collision_if_the_way_in_is_free": {"rev-vdW-DF2": [0.0, 0.0, 0.0], "r²SCAN+rVV10": [0.0, 0.0, 0.0], "optB88-vdW": [0.0, 0.0, 0.0], "RPBE": [-0.2, -0.2, -0.3], "range": [0.2, 0.2, 0.3], "range_without_RPBE": [0.0, 0.0, 0.0]}}}, "in_rev-vdW-DF2": {"apart": {"H2*": "H to 1 Ru (×2)", "H*": "H to 2 Ru"}, "along_the_path": {"before": {"eV_against_the_top_on_the_structures_mesh": -0.01, "parting_H1–H2_Å": 0.94, "bonded": "H to 1 Ru (×2)"}, "top": {"eV_against_the_top_on_the_structures_mesh": 0.0, "parting_H1–H2_Å": 1.1, "bonded": "H to 1 Ru (×2)"}, "after": {"eV_against_the_top_on_the_structures_mesh": -0.55, "parting_H1–H2_Å": 3.55, "bonded": "H to 3 Ru; H to 2 Ru"}}, "at_the_top": {"bonds_to_the_slab_Å": {"H1–Ru(s)": [1.67], "H2–Ru(s)": [1.67]}, "bader_charge_e": -0.17, "bader_charges_e": {"H1": -0.08, "H2": -0.09}, "work_function_eV": {"the_layer_alone": 3.79, "with_it": 3.85}, "wavenumbers_cm-1": "607i 271 406 474 1847 1868", "to_the_nearest_spectators_Å": ["H2–H(l) 2.38", "H1–H(l) 2.42", "H2–H(l) 3.38"], "structure_Å": "H1 0.00 0.00 1.43; H2 -1.06 -0.29 1.43; Ru(s) -0.52 -0.17 -0.15; H(l) -0.42 -2.41 2.28; H(l) 0.22 2.38 1.85; H(l) -2.25 -3.45 1.51"}}, "notes": ["Some of the clean face's values are from a cell of another width."], "doubts": ["Some of these results are doubtful; see the notes after them."], "notes_on_the_results": {"doubts": ["On PET-MAD 29 of 40 starts of H2* on the clean face broke up, so it may split as it lands. Its state is only the lowest that stayed whole."]}, "run_times": ["a search for a fragment's layers with the learned potential PET-MAD (200 atoms): 5,025 s on 16 vCPUs (AMD EPYC).", "anneals by molecular dynamics, and relaxations with a learned potential, and not DFT (140 atoms): 68 s on one shared H100.", "relaxations with a learned potential, and not DFT (140 atoms): 2 s on one shared H100.", "rev-vdW-DF2 relaxation of a slab in our DFT code, 5 runs (140 atoms): 465 to 969 s each on 16 vCPUs (AMD EPYC).", "rev-vdW-DF2 single point on a slab in our DFT code, with a search for lower electronic states, 4 runs (140 to 142 atoms): 116 to 1,179 s each on 16 vCPUs (AMD EPYC).", "a search for a fragment's poses with the learned potential PET-MAD (102 atoms): 306 s on 16 vCPUs (AMD EPYC).", "a search for a step's saddles with the learned potential PET-MAD, 2 runs (102 to 142 atoms): 1,386 to 2,114 s each on 16 vCPUs (AMD EPYC, Intel Xeon).", "a search for a fragment's poses among spectators with the learned potential PET-MAD (142 atoms): 1,009 s on 16 vCPUs (AMD EPYC).", "rev-vdW-DF2 search for a saddle and its ends in our DFT code, with the learned potential PET-MAD choosing the steps (142 atoms): 3,084 s on 16 vCPUs (AMD EPYC).", "r²SCAN+rVV10 single point on a slab in our DFT code, with a search for lower electronic states, 2 runs (140 to 142 atoms): 396 to 1,012 s each on 16 vCPUs (Intel Xeon).", "optB88-vdW single point on a slab in our DFT code, with a search for lower electronic states, 2 runs (140 to 142 atoms): 84 to 126 s each on 16 vCPUs (AMD EPYC).", "RPBE single point on a slab in our DFT code, with a search for lower electronic states, 2 runs (140 to 142 atoms): 75 to 79 s each on 16 vCPUs (AMD EPYC).", "rev-vdW-DF2 force constants of an adsorbate by finite differences in our DFT code (142 atoms): 508 s on 16 vCPUs (AMD EPYC)."]}